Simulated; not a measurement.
{"film": "amorphous InGaZnO₄ (cooled at 3 K/ps)", "defect": "one added H", "method": "Plane-wave PAW DFT in VASP 6.6.1, with the potentials In_d, Ga_d_GW, Zn, O and H, at 450 eV, in a periodic amorphous cell of about 72 metal atoms, made self-consistent at the one k-point (¼, ¼, ¼). Each run begins with a rough one in PBEsol, which in a charged cell gives a BRMIX warning, as it starts from neutral atoms. Every run is a single point at a structure that r²SCAN relaxed in our DFT code, in a cell that a learned potential had quenched. A defect's structure is a minimum from a search about one site. It needn't be the lowest there, nor its charge the stable one. The cell has one defect for about 100 O, and a uniform background cancels any charge. Its O are matched to the perfect film's by the least movement, which also names any vacant site, and a distance from the defect is from the nearest of that site and its H. r²SCAN and LAK are meta-GGAs, and HSE06 is a screened hybrid. A quadrupole coupling, as NMR sees it, is C_Q = eQV_zz/h, where V_zz is the largest principal value in size of the electric field gradient at the nucleus, with the atoms at rest and no spin. η is that tensor's asymmetry, from 0 to 1, and near 1 the sign of C_Q means little. Q is 2.85783 for ²H, −25.58 for ¹⁷O, 772 for ¹¹⁵In, 107 for ⁷¹Ga and 122 for ⁶⁷Zn, in mb (Pyykkö, Mol. Phys. 116, 1328, 2018), the last good to 8%. The cores are frozen, so their polarisation is left out. The atoms described are any H, any hydroxyl's O, the nearest metal to any H on metal and, where electrons are trapped, the nearby metal or pair of metals whose spheres gain most s electrons in r²SCAN. Beside an H, those must also match the metals that hold the electrons in our DFT code. If that leaves no O or no metal, the most changed one is added, which is that within 4 Å whose 1s level the defect moves most, up or down. In, Ga and Zn count as bonded to O within 2.65, 2.35 and 2.5 Å, and to H within 2.45, 2.2 and 2.25, and H to O within 1.3.", "film's_making": "The film is modelled by 8 cubic, periodic and stoichiometric cells of 168 atoms, with no surface and no hydrogen of their own. A learned potential cooled each from a melt, at 3 K/ps from 1,900 to 700 K, at no pressure. r²SCAN relaxed the cells to zero pressure, though a cube keeps a shear stress of about 1 GPa, and aged them: it put a vacancy (neutral, and +2) or a proton at each O, or a hydride beside each metal atom, relaxed, undid that and relaxed again, and kept any form that was over 0.04 eV lower with no O–O or metal–metal bond. A wider search can still find lower ones. A sputtered or ALD film isn't made so, and its structure may differ.", "known_errors": "Against PySCF's r²SCAN with all electrons in 11 small molecules, the gradients at In, Ga and Zn were on average 10 to 12% too small with the usual potentials, and 2 to 4% with semicore ones, which free the next s and p shells. With either they were about 4% too small at O, and 3% too large at H. In four cells of amorphous InGaZnO₄, semicore potentials raised In's by 10%, Ga's by 9% and Zn's by 4%. No value here is corrected for that. In five defects' cells with the usual potentials, a cutoff of 600 eV or four k-points moved an element's in r²SCAN by under 1% on average. No larger cell was tried, and no second code has repeated a film.", "lab_check": "Against seven measured couplings of Zn, Ga and O in crystalline oxides and hydroxides, r²SCAN's median miss was 20%, which misses our bar of 15%, LAK's 20% and HSE06's 18%. r²SCAN's were 20 to 26% too small at three Ga, 43% at the one Zn, and up to 17% too large at three O. With semicore potentials, which we tried afterwards, its median miss was 18%. We found none at In or H, or in a film.", "series": "Quadrupole couplings: added H atoms in amorphous InGaZnO₄ (cooled at 3 K/ps)", "cell": {"name": "cell 7, site 81", "atoms_with_no_defect": "In24 Ga24 Zn24 O96", "side_Å": 12.9, "film's_density_g/cm³": 5.88}, "charge": "−1", "hydrogen_is": "H on metal", "atoms_within_4_Å_of_the_defect_or_described_below,_by_their_numbers_in_this_cell,_xyz_in_Å": "H 168: 0.00 0.00 0.00; Ga 27: 1.38 0.83 -0.24; In 21: 0.18 -1.46 -1.54; O 135: 2.12 -0.52 -1.33; Zn 69: -2.48 -0.06 -0.86; O 161: -1.81 -1.92 -0.49; O 117: 0.82 2.24 -1.27; O 81: -1.24 0.04 -2.45; O 84: 1.37 -1.44 1.91; O 164: 2.35 1.27 1.24; O 106: -2.59 1.45 0.28; O 125: -1.10 0.38 2.78; Zn 64: -0.36 -1.41 2.88; Zn 59: -0.63 1.98 -2.57; O 115: 0.92 -3.14 -0.50; Ga 31: -2.57 1.22 2.08; Zn 66: -0.77 -3.39 0.53; Ga 35: 2.47 -0.30 2.79; Zn 50: 2.30 -2.83 0.96", "about_this_form": ["This form came from a search for H on metal, which usually isn't the lowest at this charge: in r²SCAN a hydroxyl beside a metal–metal bond is often lower.", "The film doesn't go back once this defect is undone, so its changes include a lasting rearrangement."], "nuclei": [{"nucleus": "²H of atom 168", "is": "an H on metal", "neighbours_(and_how_many_O_each_metal_has)": "Ga at 1.63 Å (3 O), In at 2.13 Å (5 O); nearest O at 2.55 and 2.68 Å", "C_Q_MHz": {"r²SCAN": 0.055, "LAK": 0.058, "HSE06": 0.057}, "η": {"r²SCAN": 0.43, "LAK": 0.42, "HSE06": 0.43}}, {"nucleus": "¹⁷O of atom 135", "is": "the most changed O within 4 Å", "neighbours_(and_how_many_O_each_metal_has)": "Ga at 1.88 Å (3 O), Ga at 1.89 Å (4 O), In at 2.16 Å (5 O)", "from_the_defect_Å": 2.55, "in_the_perfect_film": "Ga at 1.77 Å (4 O), In at 2.01 Å (5 O)", "moved_from_there_Å": 0.59, "in_the_perfect_film_in_r²SCAN": {"C_Q_MHz": 4.9, "η": 0.72}, "C_Q_MHz": {"r²SCAN": 5.17, "LAK": 4.81, "HSE06": 5.41}, "η": {"r²SCAN": 0.58, "LAK": 0.6, "HSE06": 0.58}}, {"nucleus": "⁷¹Ga of atom 27", "is": "the nearest metal to an H on metal", "neighbours": "O at 1.82, 1.84 and 1.88 Å; H at 1.63 Å; nearest metal In at 2.89 Å", "from_the_defect_Å": 1.63, "in_the_perfect_film": "O at 1.77, 1.82, 1.85 and 1.94 Å; nearest metal Ga at 2.89 Å", "moved_from_there_Å": 0.57, "in_the_perfect_film_in_r²SCAN": {"C_Q_MHz": 27.0, "η": 0.63}, "C_Q_MHz": {"r²SCAN": 12.1, "LAK": 12.4, "HSE06": 12.7}, "η": {"r²SCAN": 0.82, "LAK": 0.81, "HSE06": 0.81}}], "other_atoms_within_4_Å": {"columns": "the atom (and its neighbours), its distance from the defect in Å, C_Q in MHz in the perfect film in r²SCAN, the same here in r²SCAN, LAK and HSE06, and η here in r²SCAN", "rows": ["In 21 (5 O and 1 H, was 5 O) 2.13 -321 214 211 225 0.46", "Zn 69 (4 O) 2.63 -17.4 -22.7 -22.9 -23.7 0.12", "O 161 (InZn3, was InZn2) 2.68 4.31 4.36 4.04 4.58 0.84", "O 117 (Ga2Zn) 2.71 4.91 5.13 4.71 5.37 0.12", "O 81 (InGaZn2) 2.74 -2.84 -2.02 -1.90 -2.10 0.48", "O 84 (GaZn2) 2.76 5.41 5.24 4.96 5.36 0.31", "O 164 (InGa3) 2.95 -2.83 -3.46 -3.31 -3.60 0.55", "O 106 (GaZn2, was GaZn3) 2.98 1.93 3.15 2.93 3.29 0.81", "O 125 (GaZn2) 3.01 5.23 5.19 4.82 5.35 0.32", "Zn 64 (4 O) 3.22 -18.8 17.4 17.8 -17.8 0.97", "Zn 59 (4 O) 3.31 -11.7 -13.4 -13.4 -13.7 0.75", "O 115 (In2Zn2) 3.31 2.80 3.11 2.98 3.23 0.67", "Ga 31 (4 O) 3.52 13.3 17.5 17.4 18.2 0.35", "Zn 66 (4 O) 3.52 17.8 -22.1 -22.4 -22.9 0.44", "Ga 35 (5 O) 3.74 19.8 22.6 22.9 23.4 0.38", "Zn 50 (4 O) 3.77 22.7 31.2 31.8 31.5 0.33"]}, "run_times": ["r²SCAN ground state, with core levels and field gradients, in VASP, 2 runs (168 to 169 atoms): 735 to 1,044 s each on 16 vCPUs (Intel Xeon).", "LAK ground state, with core levels and field gradients, in VASP (169 atoms): 807 s on 16 vCPUs (AMD EPYC).", "HSE06 ground state, with core levels and field gradients, in VASP (169 atoms): 2,849 s on 16 vCPUs (Intel Xeon)."]}